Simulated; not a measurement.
{"material": "amorphous SiO₂/largely crystalline HfO₂ with an oxide layer of Tm, at 10.9×10¹⁴ cations/cm²", "family": "thinner and thicker dipole layers between amorphous silica and largely crystalline hafnia", "design": {"dopant": "Tm", "codopant": null, "share": 50, "cations": 12}, "added_cations_1e14_per_cm2": {"Tm": 10.88}, "method": "Learned potentials made this structure. NEP89 quenched the two films, and PET-MAD relaxed them, and then, with every mass set to 25 u, melted the middle of the stack at 5000 K, held it at 3200 K for 4.5 ps, cooled it to 1400 K in 9 ps and then to 100 K, and relaxed it. r²SCAN in our DFT code at 500 eV (PAW, Γ point, dipole correction) then relaxed it for up to 12 steps, towards 0.12 eV/Å. Atoms tagged 0 stayed where the potentials put them, and those tagged 2 moved as one body. The undoped stacks' and crystalline oxides' values were calculated beforehand in our DFT code, with the same PAW files. A threshold shift is the vacuum step of a blank, which is the same stack with a layer of HfO₂, less this stack's. The learned potential is poor for open 4f shells, so it melted Lu in place of Tm, and only the DFT relaxation tells the two apart. There Tm is trivalent, with its 4f electrons held in the core, so their levels are left out of the gap. The blank's layer has as many cations as this one. What HSE06 adds to the blank is taken from a blank with eight. No cell was tested for whether bonds still join the silica to the hafnia.", "check_against_measurements": "At this dose the method failed its check. With La, Al and Y, mean shifts from the blank were 0.37 V off, where predicting no shift gives 0.29, though the three came out in the measured order. From the stack with no layer, which wasn't the check's zero, they were 0.20 V off. The measured values were interpolated or scaled from other doses, and the other elements and quantities are unchecked at this one. No measured shift was compared for Tm.", "limits": "There is no silicon channel, gate metal or fixed charge, and the layer was put at the interface by hand. The potentials have no explicit long-range electrostatics. PET-MAD's energies favour large dipoles more than r²SCAN's do, so it probably exaggerates differences between layers. The slab's free faces can set its gap. The melt's height is fixed by an assumed volume for each oxide, which the added thickness mostly repeats.", "note": "This is one small glass. Its step scatters from glass to glass by 0.6 to 1.2 V, depending on the layer, so only the mean of many is a prediction. A state's shares are as our DFT code divides it among the atoms, and another division would give other shares.", "caution": "Some of these results are doubtful; see the notes after them.", "zero_of_the_shifts": "The blank only adds HfO₂ to HfO₂, which should shift nothing, yet its vacuum step lies 0.41 ± 0.05 V from that of the stack with no layer, for an unknown cause. So the zero of these shifts is unsure by about that much, and those from the blank were mostly more negative than the measured ones. This layer's mean shift is negative from the blank and positive from the stack with no layer, so the calculation doesn't show which way it moves a threshold.", "threshold_shift_of_all_cells_V": {"mean": -0.392, "standard_error": 0.08, "cells": 128, "mean_from_the_stack_with_no_layer": 0.018}, "r2SCAN": {"vacuum_step_hafnia_less_silica_eV": -1.734, "slab_gap_eV": 3.893, "highest_filled_state_shares": {"Si": 0.03, "O": 0.95, "Hf": 0.0, "Tm": 0.02}, "lowest_empty_state_shares": {"Si": 0.0, "O": 0.4, "Hf": 0.6, "Tm": 0.0}, "threshold_shift_V": -0.109, "largest_force_left_eV_per_angstrom": 0.063, "dopants": {"Tm": {"effective_coordination_number": 5.21, "oxygen_bond_angstrom": 2.23, "share_of_its_oxygens_on_Si": 0.62, "share_of_its_oxygens_on_Hf": 0.35}}, "Si_O_Si_bridges": 37, "oxygens_on_one_Si": 22, "O_O_bonds": 0}, "structure_from_the_learned_potentials": {"cell_angstrom": [10.5, 10.5, 31.0], "elements": "Si O O O O Si O Si O O O O O O O O Si O O O O Si Si O Si Si Si Si O O O O O O O O O Si O O O Si Si O O O Si O Si Si Si Si O O Si O O O O O O O Si Si O O Si Si O Si O O Hf O O O Hf O O Hf O Hf Hf Hf O O O Hf Hf Hf O O O O O O O O O O O Hf O Hf Hf O O O Hf Hf O Hf O Hf O O O O O Hf Hf O O O O O Hf O O O O Hf Hf O Hf O O O O O O O Hf Hf O O O Tm Tm O O Tm Tm Tm O O O O O Tm O Tm Tm Tm O Tm O O Tm O Tm O O O", "tags": "111110011001101000000000011101110111111111001001100110110110101100000001212111111121211212121212122122221121111111212222212221112212211122221222111111111111111111111111111111", "positions_angstrom": [[10.257, 9.883, 11.407], [7.962, 2.8, 18.018], [4.612, 7.667, 16.358], [2.677, 7.767, 11.137], [9.356, 3.49, 11.973], [8.188, 0.898, 7.131], [1.486, 5.811, 5.482], [2.768, 3.722, 14.942], [3.692, 10.292, 16.218], [5.612, 6.841, 7.478], [10.018, 4.666, 8.741], [7.739, 7.942, 15.939], [0.63, 5.953, 17.758], [2.063, 1.444, 8.102], [1.092, 10.252, 10.441], [3.98, 1.221, 6.153], [5.26, 0.381, 6.724], [0.76, 6.857, 7.797], [5.217, 0.581, 8.324], [10.128, 4.132, 6.235], [8.543, 2.496, 7.457], [6.962, 6.324, 8.277], [1.515, 7.2, 6.391], [6.756, 0.891, 6.319], [4.861, 9.972, 9.432], [2.587, 6.199, 11.316], [9.482, 2.1, 10.979], [7.629, 3.185, 12.103], [9.312, 0.175, 6.156], [2.033, 5.856, 12.841], [6.046, 6.341, 14.22], [4.158, 5.554, 11.203], [3.102, 7.544, 6.605], [9.924, 0.913, 12.035], [4.014, 4.016, 13.939], [3.976, 8.381, 13.71], [6.307, 9.423, 10.039], [3.249, 0.726, 14.978], [3.988, 10.443, 10.68], [10.382, 1.812, 9.637], [6.329, 5.5, 9.509], [0.603, 7.274, 16.786], [1.259, 4.335, 6.195], [4.125, 8.691, 8.739], [1.62, 5.59, 10.1], [7.865, 5.227, 7.411], [2.407, 1.551, 6.471], [8.994, 9.284, 10.573], [3.509, 7.918, 17.53], [0.943, 5.465, 8.618], [9.067, 4.085, 7.49], [7.78, 9.176, 9.46], [5.847, 4.229, 16.296], [0.387, 9.993, 8.021], [8.286, 8.037, 17.478], [9.217, 4.757, 15.694], [1.448, 0.438, 5.775], [8.563, 6.519, 13.473], [1.215, 3.555, 14.438], [7.754, 7.709, 8.71], [6.498, 4.263, 11.727], [8.077, 10.421, 8.476], [7.049, 7.112, 13.167], [5.77, 5.545, 11.02], [0.643, 8.482, 5.838], [5.111, 9.277, 6.399], [0.287, 9.986, 6.398], [4.492, 8.036, 7.283], [2.027, 2.975, 5.738], [0.948, 0.635, 9.022], [1.867, 4.512, 7.698], [0.27, 7.076, 15.197], [8.478, 9.68, 23.98], [6.237, 7.923, 19.915], [4.597, 9.673, 25.466], [6.218, 0.886, 19.61], [10.152, 0.908, 21.352], [7.73, 9.452, 18.078], [3.46, 9.407, 21.762], [1.785, 5.906, 19.515], [8.815, 7.928, 19.98], [4.946, 7.866, 21.49], [0.643, 0.918, 25.077], [2.224, 9.706, 20.177], [7.363, 0.931, 23.697], [8.77, 6.16, 21.841], [0.74, 5.98, 21.285], [5.895, 0.926, 25.09], [7.472, 6.212, 20.145], [3.235, 6.164, 23.986], [3.666, 9.148, 18.626], [1.788, 9.666, 25.504], [6.104, 6.118, 21.693], [4.598, 6.167, 25.468], [3.483, 6.536, 18.446], [1.79, 6.163, 25.504], [1.096, 0.867, 19.76], [7.043, 6.179, 25.518], [1.793, 2.664, 25.504], [0.807, 3.995, 19.432], [4.648, 4.423, 23.502], [0.646, 7.916, 25.081], [4.644, 0.921, 23.505], [0.645, 4.416, 25.08], [2.338, 2.577, 20.05], [0.736, 9.653, 21.62], [4.6, 2.675, 25.459], [8.706, 4.464, 19.865], [7.524, 2.665, 19.971], [10.229, 7.846, 21.383], [10.181, 2.081, 16.632], [5.006, 1.014, 21.426], [3.261, 4.504, 19.956], [10.096, 4.289, 21.366], [9.89, 0.93, 23.493], [3.516, 2.688, 21.799], [9.895, 7.925, 23.497], [4.648, 7.916, 23.508], [9.848, 9.68, 25.451], [5.894, 4.426, 25.092], [8.481, 6.179, 23.986], [6.022, 2.768, 21.418], [7.366, 7.928, 23.7], [7.043, 2.677, 25.512], [7.04, 9.677, 25.509], [8.737, 9.703, 21.846], [4.792, 4.544, 21.347], [3.592, 0.823, 20.033], [2.117, 0.916, 23.689], [9.849, 6.174, 25.459], [8.725, 2.651, 21.769], [8.479, 2.68, 23.981], [3.234, 9.667, 23.987], [8.746, 0.907, 19.852], [7.492, 9.641, 20.201], [9.131, 0.072, 15.174], [9.892, 4.428, 23.496], [2.121, 7.914, 23.696], [7.365, 4.433, 23.702], [2.117, 4.415, 23.691], [0.798, 2.637, 21.585], [9.851, 2.676, 25.453], [5.896, 7.923, 25.095], [3.233, 2.668, 23.982], [9.909, 8.247, 17.333], [7.802, 6.535, 17.994], [6.211, 1.011, 16.363], [4.427, 4.534, 17.86], [7.332, 5.695, 15.901], [2.928, 4.962, 16.008], [1.855, 0.448, 14.225], [2.908, 9.481, 12.178], [0.05, 1.555, 14.644], [10.451, 5.356, 13.967], [2.018, 8.039, 16.867], [6.453, 6.858, 11.692], [4.554, 0.667, 13.994], [3.62, 2.609, 18.294], [7.842, 2.088, 10.856], [4.622, 0.742, 17.963], [7.343, 2.707, 13.597], [5.432, 9.266, 14.952], [9.239, 8.639, 14.357], [9.802, 3.908, 17.612], [1.31, 7.911, 19.841], [3.862, 6.318, 14.373], [0.177, 9.015, 12.666], [3.582, 6.314, 21.769], [8.302, 0.889, 17.054], [6.007, 4.635, 19.572], [5.63, 2.593, 14.845], [3.25, 2.271, 15.601], [7.144, 8.696, 13.52], [6.024, 9.751, 21.658]]}, "structure_after_r2SCAN": {"cell_angstrom": [10.5, 10.5, 31.0], "elements": "Si O O O O Si O Si O O O O O O O O Si O O O O Si Si O Si Si Si Si O O O O O O O O O Si O O O Si Si O O O Si O Si Si Si Si O O Si O O O O O O O Si Si O O Si Si O Si O O Hf O O O Hf O O Hf O Hf Hf Hf O O O Hf Hf Hf O O O O O O O O O O O Hf O Hf Hf O O O Hf Hf O Hf O Hf O O O O O Hf Hf O O O O O Hf O O O O Hf Hf O Hf O O O O O O O Hf Hf O O O Tm Tm O O Tm Tm Tm O O O O O Tm O Tm Tm Tm O Tm O O Tm O Tm O O O", "tags": "111110011001101000000000011101110111111111001001100110110110101100000001212111111121211212121212122122221121111111212222212221112212211122221222111111111111111111111111111111", "positions_angstrom": [[10.29, 9.822, 11.323], [8.006, 2.466, 17.579], [4.734, 7.333, 16.005], [2.642, 7.683, 10.974], [9.41, 3.46, 11.862], [8.188, 0.898, 7.131], [1.486, 5.811, 5.482], [2.853, 3.423, 14.582], [3.718, 9.964, 15.908], [5.612, 6.841, 7.478], [10.018, 4.666, 8.741], [7.815, 7.564, 15.586], [0.724, 5.615, 17.387], [2.063, 1.444, 8.102], [1.12, 10.238, 10.402], [3.98, 1.221, 6.153], [5.26, 0.381, 6.724], [0.76, 6.857, 7.797], [5.217, 0.581, 8.324], [10.128, 4.132, 6.235], [8.543, 2.496, 7.457], [6.962, 6.324, 8.277], [1.515, 7.2, 6.391], [6.756, 0.891, 6.319], [4.861, 9.972, 9.432], [2.62, 6.13, 11.215], [9.516, 2.056, 10.91], [7.667, 3.139, 11.96], [9.312, 0.175, 6.156], [2.104, 5.705, 12.714], [6.133, 6.149, 13.861], [4.198, 5.512, 11.152], [3.102, 7.544, 6.605], [9.944, 0.859, 11.965], [4.106, 3.703, 13.599], [4.088, 8.122, 13.445], [6.304, 9.432, 10.046], [3.315, 0.426, 14.692], [3.968, 10.464, 10.645], [10.417, 1.821, 9.59], [6.284, 5.346, 9.365], [0.718, 6.926, 16.414], [1.259, 4.335, 6.195], [4.125, 8.691, 8.739], [1.612, 5.483, 10.087], [7.865, 5.227, 7.411], [2.407, 1.551, 6.471], [9.005, 9.255, 10.528], [3.634, 7.544, 17.168], [0.943, 5.465, 8.618], [9.067, 4.085, 7.49], [7.766, 9.175, 9.448], [5.935, 3.921, 15.884], [0.387, 9.993, 8.021], [8.392, 7.636, 17.107], [9.355, 4.386, 15.276], [1.448, 0.438, 5.775], [8.635, 6.266, 13.164], [1.318, 3.244, 14.049], [7.754, 7.709, 8.71], [6.525, 4.198, 11.624], [8.077, 10.421, 8.476], [7.163, 6.946, 12.864], [5.79, 5.452, 10.878], [0.643, 8.482, 5.838], [5.111, 9.277, 6.399], [0.287, 9.986, 6.398], [4.492, 8.036, 7.283], [2.027, 2.975, 5.738], [0.948, 0.635, 9.022], [1.867, 4.512, 7.698], [0.381, 6.728, 14.842], [8.621, 9.268, 23.498], [6.379, 7.508, 19.463], [4.74, 9.261, 24.984], [6.348, 0.497, 19.193], [10.272, 0.515, 20.855], [7.791, 9.044, 17.673], [3.579, 9.01, 21.311], [1.921, 5.52, 19.115], [8.951, 7.532, 19.497], [5.05, 7.463, 21.001], [0.786, 0.506, 24.595], [2.331, 9.32, 19.74], [7.506, 0.519, 23.215], [8.896, 5.766, 21.368], [0.862, 5.587, 20.859], [6.038, 0.514, 24.608], [7.604, 5.802, 19.701], [3.378, 5.752, 23.504], [3.831, 8.747, 18.272], [1.931, 9.254, 25.022], [6.216, 5.723, 21.237], [4.74, 5.756, 24.986], [3.622, 6.164, 18.073], [1.933, 5.751, 25.022], [1.213, 0.472, 19.291], [7.186, 5.768, 25.036], [1.935, 2.253, 25.022], [0.943, 3.618, 19.002], [4.79, 4.012, 23.02], [0.788, 7.505, 24.599], [4.786, 0.509, 23.023], [0.787, 4.004, 24.598], [2.47, 2.184, 19.592], [0.857, 9.27, 21.168], [4.743, 2.264, 24.977], [8.853, 4.064, 19.407], [7.625, 2.297, 19.525], [10.359, 7.456, 20.906], [10.304, 1.752, 16.346], [5.132, 0.614, 20.97], [3.388, 4.102, 19.525], [10.245, 3.881, 20.9], [10.033, 0.518, 23.011], [3.649, 2.282, 21.336], [10.038, 7.513, 23.015], [4.79, 7.504, 23.026], [9.99, 9.268, 24.969], [6.037, 4.014, 24.61], [8.624, 5.768, 23.504], [6.149, 2.37, 20.991], [7.508, 7.516, 23.218], [7.186, 2.265, 25.03], [7.183, 9.265, 25.027], [8.872, 9.305, 21.365], [4.932, 4.134, 20.888], [3.698, 0.426, 19.604], [2.26, 0.504, 23.207], [9.992, 5.762, 24.977], [8.861, 2.242, 21.292], [8.622, 2.268, 23.499], [3.376, 9.255, 23.505], [8.871, 0.516, 19.334], [7.602, 9.239, 19.759], [9.223, -0.211, 14.88], [10.035, 4.016, 23.014], [2.264, 7.503, 23.214], [7.508, 4.021, 23.22], [2.26, 4.004, 23.209], [0.932, 2.228, 21.134], [9.994, 2.264, 24.971], [6.039, 7.511, 24.613], [3.376, 2.256, 23.5], [10.007, 7.922, 16.908], [7.965, 6.1, 17.569], [6.294, 0.583, 15.971], [4.527, 4.172, 17.437], [7.464, 5.329, 15.426], [3.02, 4.62, 15.692], [1.937, 0.149, 13.913], [2.938, 9.365, 12.094], [0.133, 1.278, 14.346], [10.534, 5.023, 13.557], [2.142, 7.68, 16.512], [6.555, 6.788, 11.387], [4.603, 0.359, 13.692], [3.774, 2.228, 17.886], [7.892, 2.05, 10.73], [4.745, 0.351, 17.58], [7.445, 2.58, 13.427], [5.583, 8.99, 14.655], [9.373, 8.336, 14.145], [9.878, 3.6, 17.23], [1.431, 7.522, 19.405], [3.964, 6.066, 14.078], [0.25, 8.91, 12.522], [3.689, 5.916, 21.292], [8.422, 0.527, 16.745], [6.153, 4.212, 19.145], [5.677, 2.256, 14.513], [3.309, 1.973, 15.269], [7.3, 8.511, 13.246], [6.137, 9.336, 21.201]]}, "notes_on_the_results": {"known_limit": "Where our DFT code holds a lanthanide's 4f shell in the core, it uses pslibrary's PAW files with an added f projector. That projector was set by agreement with VASP, so a repeat in VASP isn't wholly independent. "}, "run_times": ["melt and quench of 2 cells with the learned potential PET-MAD, 64 runs (174 atoms): 3,238 to 5,021 s each on 4 vCPUs (AMD EPYC).", "r²SCAN relaxation in our DFT code, 128 runs (174 atoms): 156 to 1,093 s each on 16 vCPUs (AMD EPYC, Intel Xeon).", "HSE06 single point in our DFT code, 4 runs (174 atoms): 609 to 1,750 s each on 16 vCPUs (AMD EPYC, Intel Xeon)."]}